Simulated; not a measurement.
{"formula": "Ba2MgMoO6", "space_group": "Fm-3m", "property": "point defect", "of": {"defect": "N on O's site"}, "method": {"name": "r²SCAN supercell at one k-point, searched from several starting structures in PBEsol, relaxed in VASP, given its energies by single points in our DFT code, corrected for its size, and set against HSE06's band edges", "program": "VASP 6.6.1 for the supercells' structures, with our DFT code for their energies, our DFT code for the band edges and the permittivity, and pydefect 0.10.1 for the correction", "known_error": "Twenty-four acceptors' levels were 0.26 eV from measured ones on average, and mostly too deep; formation energies were 0.5 eV off for Schottky and Frenkel pairs, nearly all in halides, and a like calculation of neutral oxygen vacancies was 0.8 eV off. All those tests but the oxygen vacancies' had VASP's energies for the supercells, and not our DFT code's. The cells weren't relaxed again in our DFT code, which would usually change the energies only slightly. A capture's relaxation and emission peak are more sensitive to that."}, "notes": ["The remaining notes are on the crystal's structure and ground state.", "The gap in r²SCAN is typically 20 to 30% too narrow, by our tests."], "caution": "Some of these results are doubtful; see the notes after them.", "structure": {"cell": {"a": 8.098}, "sites": [["Ba", "8c", 0.25, 0.25, 0.25], ["Mg", "4a", 0, 0, 0], ["Mo", "4b", 0.5, 0.5, 0.5], ["O", "24e", 0.2618, 0, 0]], "relaxed_in": "r²SCAN", "starting_structure": "a calculated one from the Materials Cloud three-dimensional crystals database, as copied in the data set Massive Atomic Diversity"}, "values": {"host_band_gap_eV": 3.46, "stable_charges": [3, 2, -1], "further_charges_may_be_stable": true, "transition_levels": [{"charges": "+3/+2", "above_valence_band_eV": 0.71, "below_conduction_band_eV": 2.75}, {"charges": "+2/-1", "above_valence_band_eV": 1.56, "below_conduction_band_eV": 1.89}], "formation_energy_with_fermi_level_at_valence_band_top_eV": {"+3": -1.54, "+2": -0.83, "+1": 0.86, "0": 2.37, "-1": 3.87}, "formation_energy_with_fermi_level_in_mid_gap_eV": 2.14, "growth_for_these_energies": {"favours_the_defect": "most", "chemical_potentials_from_elements_at_0_K_eV": {"N": -1.03, "O": -3.85}, "in_equilibrium_with": ["N₂ gas at 1000 K and 1 bar", "solid MgO from the Materials Project", "solid MgMoN₂ from the Materials Project", "solid Ba₃MoO₃N₂ from our own calculations"]}, "unpaired_electrons": {"+3": 0, "+2": 1, "-1": 0}, "capture_of_a_carrier": {"charge_before": 0, "captures": "electron", "zero_phonon_line_eV": 1.96, "relaxation_energy_eV": 1.28, "mean_phonon_energy_meV": 57, "huang_rhys_factor": 22.5, "classical_barrier_to_nonradiative_capture_eV": 0.09, "emission_peak_if_radiative_eV": null, "emission_width_at_300_K_eV": null}}, "ground_state": {"method": "r²SCAN", "program": "our DFT code", "energy_above_hull_meV_per_atom": 0, "magnetic_order": "none"}, "notes_on_the_results": {"notes": ["Charges from +3 to −1 were calculated, in a supercell of 60 atoms whose images lie 9.9 Å apart. There, at one mean-value k-point, away from Γ, VASP relaxed 17 defect structures with PBEsol, and then, with r²SCAN, the best at each charge that the defect held. A relaxation stops, often at its first step in the second functional, once it is predicted to gain under 4 meV more in the first or 8 meV in the second, and that gain is counted. One that runs out of steps may have up to 50 meV left. The size correction (after Kumagai and Oba) uses a static permittivity of 23.", "Aligned by the mean electrostatic potential, HSE06's valence-band top lies 0.75 eV below r²SCAN's, and its conduction-band bottom 0.24 eV above r²SCAN's, whose gap is 2.47 eV with the supercell's settings. Unless it is said below, a deep level stays put while those edges move, so its depth changes by that edge's shift.", "The formation energies and levels are from single points in our DFT code with r²SCAN, at the same k-point, on the structures that VASP relaxed: the perfect cell's and the defect's at charges of +3, +2, +1, 0 and −1, and also as the trapped hole distorts it. The elements' energies are our DFT code's too, as the chemical potentials are. The structures, the spins, the orbitals that decide which states count and the relaxation that follows a capture are VASP's. So are r²SCAN's own gap and band edges above, and the energy by which the perfect crystal traps a carrier, which therefore compares only roughly with the energies here.", "The level (+2/−1) takes more than one electron at once (negative U), and there the charge +1 lies 0.12 eV higher and 0 lies 0.07 eV higher.", "At a charge of −1, it has 1 Mo at 1.76 Å and 1 Mg at 2.16 Å, where O had 1 Mo at 1.93 Å and 1 Mg at 2.12 Å. At a charge of +2, with one unpaired electron and 56% of the atoms' spin on one N, it has 1 O at 1.35 Å and 1 Mo at 1.99 Å, where O had 1 Mo at 1.93 Å and 1 Mg at 2.12 Å (of which 1 Mg is now 3.36 Å away), and lies 1.5 Å off the site. At a charge of +3, it has 2 O at 1.37 to 1.57 Å and 1 Mo at 1.95 Å, where O had 1 Mo at 1.93 Å and 1 Mg at 2.12 Å (of which 1 Mg is now 3.49 Å away), and lies 1.5 Å off the site.", "At a charge of 0 the defect can capture an electron from the conduction-band bottom, which frees 1.96 eV. The atoms then move, by 2.7 amu^½ Å in mass-weighted distance, and give 1.28 eV to phonons, so the emission peaks at 0.68 eV. Of that relaxation, 0.35 eV is the correction for the cell's size, mostly for the ions' polarisation beyond it. The motion and its forces are only those within the cell. By the forces that set off that motion, the phonons' mean energy is 57 meV, and so the Huang–Rhys factor is 23. That makes the band 0.63 eV wide at half its height in the cold, and 0.71 eV at 300 K. The two states' parabolas cross 0.09 eV up, which is the classical barrier to capture without light. Any error in HSE06's gap passes into these energies. This capture is at the level (0/−1), 1.50 eV above the valence-band top and 1.96 eV below the conduction-band bottom. That isn't among the levels above, since the state at a charge of 0 misses being stable by 0.07 eV where it comes nearest. In that state, with one unpaired electron and 56% of the atoms' spin on one N, it has 1 Mo at 1.95 Å and 1 Mg at 2.17 Å, where O had 1 Mo at 1.93 Å and 1 Mg at 2.12 Å. Stiff modes rule the phonons' mean energy, so the Huang–Rhys factor is a lower bound. By these energies so much of what the capture frees goes to phonons that it would hardly give light, so its peak and width are only for information. The electron is taken from its band's edge, though by this method it first traps itself in this crystal, by 0.27 eV, which would lower the zero-phonon line by as much. In our tests in GaN, this method's emission peaks were 0.15 to 0.9 eV too low.", "N₂ and O₂ are taken as no richer than at 1000 K and 1 bar, and all else is at 0 K. With the Fermi level less than 0.51 eV above the valence-band top its energy is below zero, so it would form until it had pushed the Fermi level back.", "The level (+3/+2) lies inside r²SCAN's own valence band, and would leave the gap if it moved with that edge to HSE06's. By this method, the last hole at a charge of +3 is bound hardly more deeply, if at all, than one that traps itself in the perfect crystal, which gains 0.47 eV with its self-interaction avoided. So it may belong or pass to the host, and that charge may not be stable. Only the nearest neighbours are listed, so longer bonds may be left out. In such a compound of Mo, HSE06's gap may be too wide as well as too narrow, and the levels' depths err with it. The edges' error also passes into the formation energies of charged states, and of those with a shallow or localised carrier."]}, "run_times": {"this_property": ["Our DFT code, r²SCAN single point (10 atoms, 4×4×4 k-mesh): 5 s on 4 vCPUs (AMD EPYC).", "Our DFT code, HSE06 single point (10 atoms, 4×4×4 k-mesh): 8 s on 16 vCPUs (AMD EPYC).", "Our DFT code, r²SCAN single point with band energies (10 atoms, 5×5×5 k-mesh, bands at 4 k-points): 6 s on 4 vCPUs (Intel Xeon).", "Our DFT code, r²SCAN DFPT Γ-point phonons, permittivity and Born charges with their ground state (10 atoms, 5×5×5 k-mesh, further k-points of its own for the field's response): 22 s on 16 vCPUs (Intel Xeon).", "pydefect, finite-size charge corrections, 31 runs: 2 to 3 s each on 4 vCPUs, summing to 68 s.", "Our DFT code, r²SCAN single point, 7 runs (60 atoms, 1 k-point): from 11 s to 46 s (both of those: charged cell) on 4 vCPUs (Intel Xeon), summing to 2.7 min.", "Our DFT code, r²SCAN single point with band energies (10 atoms, 5×5×5 k-mesh, bands at 16 k-points): 15 s on 4 vCPUs (Intel Xeon).", "Its runs, timed or not, include those on the perfect crystal, and any on an element, but not those behind its hull of competing phases."]}}